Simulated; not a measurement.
{"formula": "MgBr2", "space_group": "P-3m1", "property": "large polarons", "method": {"name": "r²SCAN+rVV10, by Fröhlich's model and Feynman's solution of it, from the band masses, the Born charges and the vibrations at Γ, with the response to a field in r²SCAN", "program": "dft", "known_error": "In our tests on six simple semiconductors and halides, the electrons' coupling lay within 20% of the value that follows from measurements in five (listed by Devreese, arXiv:cond-mat/0004497) and was half of it in CuCl (whose measured phonon we took from memory), and holes, edges of d or f bands and compounds of Pb, Bi or Po weren't tested."}, "notes": ["Spin–orbit coupling is left out. Where an edge is made of the levels of Br, other than s levels, it can change that carrier's mass severalfold, and the other values change with the mass.", "Masses are in electron masses, at the polar phonons' energy from each band edge, and α is the Fröhlich coupling. The model leaves out short-range forces, which can trap a carrier whatever its α.", "The remaining notes are on the crystal's structure and ground state.", "The gap of a halide in r²SCAN+rVV10 is typically 25 to 35% too narrow, by our tests."], "caution": "Some of these results are doubtful; see the notes after them.", "values": {"electron_frohlich_coupling": 1.42, "electron_polaron_binding_meV": 53, "electron_polaron_mass_m_e": 0.38, "hole_frohlich_coupling": 3.59, "hole_polaron_binding_meV": 140, "hole_polaron_mass_m_e": null, "mean_longitudinal_polar_phonon_meV": 37}, "structure": {"cell": {"a": 3.828, "c": 6.262}, "sites": [["Mg", "1a", 0, 0, 0], ["Br", "2d", "1/3", "2/3", 0.2395]], "relaxed_in": "r²SCAN+rVV10", "starting_structure": "a calculated one from the Materials Project"}, "ground_state": {"method": "r²SCAN+rVV10", "program": "dft", "energy_above_hull_meV_per_atom": 0, "magnetic_order": "none"}, "notes_on_the_results": {"notes": ["ε∞ is 3.22 and ε₀ is 5.93, and 1/ε∞ − 1/ε₀, as a mean over directions, is 0.137. The longitudinal polar modes that screen most lie between 32 and 42 meV.", "Electrons, at Γ: the conductivity mass is 0.29, and α uses ⟨√m⟩² = 0.29. Summed over the polar modes, α is 1.42, and with a mean phonon of 37 meV the length √(ħ/2mω) is 18.8 Å. The polaron is bound by 53.4 meV, and its mass is 0.38.", "Holes, at Γ: the conductivity mass is 1.1, and α uses ⟨√m⟩² = 1.7. Summed over the polar modes, α is 3.59, and with a mean phonon of 37 meV the length √(ħ/2mω) is 7.9 Å. The polaron is bound by 140 meV, and its mass is 6.4. With the band's anisotropy, the coupling is taken to add to the polaron's mass as α = 5.75 would in a round band. By direction and band, the masses run from about 0.34 to 4.7 or more, so one mass stands for them only roughly. The polaron's mass counts as no value, since at so strong a coupling it rises steeply with any error in α, and the carrier may trap itself."]}, "run_times": {"this_property": ["r²SCAN+rVV10 finite-difference Γ-point phonons with their ground state (3 atoms, 144 k-points): 14 s on 4 vCPUs (AMD EPYC).", "r²SCAN DFPT permittivity and Born charges with their ground state (3 atoms, 144 k-points, further k-points of its own for the field's response): 11 s on 4 vCPUs (AMD EPYC).", "r²SCAN+rVV10 single point with band energies (3 atoms, 144 k-points, bands at 56 k-points): 6 s on 4 vCPUs (AMD EPYC).", "Together these used 2.1 vCPU-minutes."]}}